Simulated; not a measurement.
{"formula": "BaZr2S4", "space_group": "Cmcm", "property": "plasma frequency and Fermi velocity", "method": {"name": "r²SCAN", "program": "The DFT code and BoltzTraP2 26.3.1", "known_error": "In our tests on 28 metals, its plasma frequencies missed the measured ones by 13% in the median and were mostly too high, most of all in the magnets Fe and FeSn, at 1.7 and 2.6 times the measured."}, "notes": ["BoltzTraP2 interpolated the bands from 816 irreducible k-points. The sums over the Fermi surface are at 300 K, without spin–orbit coupling. The plasma frequency is Drude's, unscreened. All electrons are taken to have one mean free path λ, which isn't calculated. Correlations that make electrons heavier are left out."], "values": {"plasma_frequency_eV": 1.81, "rms_fermi_velocity_1e5_m_per_s": 3.01, "resistivity_times_mean_free_path_1e-16_ohm_m2": 51.7, "lowest_plasma_frequency_eV": 0.97, "highest_plasma_frequency_eV": 2.44, "resistivity_times_mean_free_path_along_best_axis_1e-16_ohm_m2": 32.6, "resistivity_times_mean_free_path_along_worst_axis_1e-16_ohm_m2": 122}, "structure": {"cell": {"a": 3.92, "b": 12.433, "c": 13.018}, "sites": [["Ba", "4c", 0, 0.1167, 0.25], ["Zr", "8f", 0, 0.3782, 0.0594], ["S", "4a", 0, 0, 0], ["S", "4c", 0, 0.4241, 0.25], ["S", "8f", 0, 0.2621, 0.6056]], "relaxed_in": "r²SCAN", "starting_structure": "a calculated one from the Alexandria database"}, "ground_state": {"method": "r²SCAN", "program": "dft", "energy_above_hull_meV_per_atom": 67, "magnetic_order": "none"}, "notes_on_the_results": {"notes": ["The plasma frequency is 2.44 eV along a, 1.70 along c and 0.97 along b, with a root mean square of 1.81. On their own k-mesh, these sums have 0.31 states per eV and atom at the Fermi level.", "The resistivity times λ is 32.6 × 10⁻¹⁶ Ω m² along a, 52.2 along c and 122 along b, with a harmonic mean of 51.7."]}, "run_times": {"this_property": ["r²SCAN single point with band energies, 7 runs (14 atoms, 180 k-points): from 10 s (bands at 54 k-points) to 29 s (bands at 816 k-points) on 16 vCPUs (AMD EPYC), summing to 2.4 min.", "BoltzTraP2, band interpolation and Boltzmann transport, 4 runs (14 atoms, 6 bands): from 3 s (54 irreducible k-points) to 6 s (816 irreducible k-points) on 4 vCPUs (AMD EPYC), summing to 17 s.", "Together these used 39 vCPU-minutes."]}}